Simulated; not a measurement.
{"formula": "Ti10O13", "space_group": "C2/m", "property": "magnetic ground state among collinear orders", "method": {"name": "r²SCAN+U (U = 1.4 eV on Ti)", "program": "dft", "known_error": "On oxides and halides with a U in our tests, it told rightly whether a magnet has a net moment or is an antiferromagnet in 158 of 184, missed measured ordered moments by 0.3 μB on average, and gave an order to 10 of 11 that really have none. Its competing phases and elements may have used any of our builds. Put on one zero, their energies agreed within 0.13 meV per atom in nine of ten, but about one magnetic run in fifty ended in another state."}, "notes": ["The moments are spins alone, and a site's is that within a sphere whose radius is about 0.4 of its atom's shortest bond.", "A label such as Ti1 counts that element's sites, in the structure's order.", "A U can give moments to a compound with one d electron that really has none, as it does the metal SrVO₃, and VO₂, whose ions really pair."], "caution": "Some of these results are doubtful; see the notes after them.", "structure": {"cell": {"a": 9.348, "b": 4.21, "c": 12.285, "beta": 94.31}, "sites": [["Ti", "4i", 0.05, 0, 0.3775], ["Ti", "4i", 0.1187, 0, 0.1534], ["Ti", "4i", 0.1895, 0, 0.9261], ["Ti", "4i", 0.3332, 0, 0.4575], ["Ti", "4i", 0.4335, 0, 0.2295], ["O", "2a", 0, 0, 0], ["O", "4i", 0.0742, 0, 0.7744], ["O", "4i", 0.1419, 0, 0.5395], ["O", "4i", 0.2393, 0, 0.3038], ["O", "4i", 0.3105, 0, 0.0783], ["O", "4i", 0.3794, 0, 0.847], ["O", "4i", 0.4628, 0, 0.6094]], "relaxed_in": "r²SCAN+U (U = 1.4 eV on Ti)", "starting_structure": "a calculated one from the Materials Project"}, "values": {"magnetic_order": "antiferromagnetic", "kind_of_order_is_decided_in_this_method": true, "net_moment_μB_per_formula_unit": 0.0, "site_moments_μB": {"Ti1": [0.85, -0.85], "Ti2": [0.7, -0.7], "Ti3": [0.7, -0.7], "Ti4": [0.8, -0.8], "Ti5": [0.7, -0.7]}, "list_of_orders": [{"order": "the ground state's order (spins opposed in none of the Ti1–Ti4 pairs at 2.76 Å, all of the Ti1–Ti2 pairs at 2.84 Å, all of the Ti4–Ti4 pairs at 2.84 Å, all of the Ti2–Ti3 pairs at 2.94 Å, all of the Ti3–Ti3 pairs at 2.94 Å, none of the Ti2–Ti3 pairs at 2.95 Å, all at 2.99 Å, all of the Ti1–Ti5 pairs at 4.11 Å, all of the Ti2–Ti4 pairs at 4.12 Å, all of the Ti3–Ti5 pairs at 4.16 Å and none at 4.19 Å)", "energy_meV_per_magnetic_atom": -41}, {"order": "spins opposed in none of the Ti1–Ti4 pairs at 2.76 Å, all of the Ti1–Ti2 pairs at 2.84 Å, all of the Ti4–Ti4 pairs at 2.84 Å, all of the Ti2–Ti3 pairs at 2.94 Å, none of the Ti3–Ti3 pairs at 2.94 Å, all of the Ti2–Ti3 pairs at 2.95 Å, all at 2.99 Å, all of the Ti1–Ti5 pairs at 4.11 Å, all of the Ti2–Ti4 pairs at 4.12 Å, all of the Ti3–Ti5 pairs at 4.16 Å and all at 4.19 Å", "energy_meV_per_magnetic_atom": -33}, {"order": "spins opposed in none of the Ti1–Ti4 pairs at 2.76 Å, all of the Ti1–Ti2 pairs at 2.84 Å, all of the Ti4–Ti4 pairs at 2.84 Å, all of the Ti2–Ti3 pairs at 2.94 Å, all of the Ti3–Ti3 pairs at 2.94 Å, all of the Ti2–Ti3 pairs at 2.95 Å, none at 2.99 Å, none of the Ti1–Ti5 pairs at 4.11 Å, all of the Ti2–Ti4 pairs at 4.12 Å, none of the Ti3–Ti5 pairs at 4.16 Å and none at 4.19 Å", "energy_meV_per_magnetic_atom": -29}, {"order": "spins opposed in none of the Ti1–Ti4 pairs at 2.76 Å, all of the Ti1–Ti2 pairs at 2.84 Å, none of the Ti4–Ti4 pairs at 2.84 Å, all of the Ti2–Ti3 pairs at 2.94 Å, none of the Ti3–Ti3 pairs at 2.94 Å, all of the Ti2–Ti3 pairs at 2.95 Å, all at 2.99 Å, all of the Ti1–Ti5 pairs at 4.11 Å, all of the Ti2–Ti4 pairs at 4.12 Å, all of the Ti3–Ti5 pairs at 4.16 Å and all at 4.19 Å", "energy_meV_per_magnetic_atom": 0}, {"order": "spins opposed in none of the Ti1–Ti4 pairs at 2.76 Å, all of the Ti1–Ti2 pairs at 2.84 Å, half of the Ti4–Ti4 pairs at 2.84 Å, none of the Ti2–Ti3 pairs at 2.94 Å, half of the Ti3–Ti3 pairs at 2.94 Å, all of the Ti2–Ti3 pairs at 2.95 Å, half at 2.99 Å, all of the Ti1–Ti5 pairs at 4.11 Å, all of the Ti2–Ti4 pairs at 4.12 Å, all of the Ti3–Ti5 pairs at 4.16 Å and all at 4.19 Å", "energy_meV_per_magnetic_atom": 5.9}]}, "ground_state": {"method": "r²SCAN+U", "program": "dft", "energy_above_hull_meV_per_atom": 40}, "notes_on_the_results": {"notes": ["By their coarse meshes of k-points, the list's energies can be several meV off.", "The lowest calculated mixture of competing phases rests on the fitted energy of Ti, with which that metal's compounds are usually off by 0.1 eV for each of its atoms, and seldom by over 0.3. Alloys and other metal-rich compounds of Ti are left out in r²SCAN+U, and one of them might lower the mixture.", "Spins are parallel out to 2.75 Å, and opposed in all of the Ti4–Ti4 pairs at 2.86 Å and in all of the Ti1–Ti2 pairs at 2.87 Å. The pairs that O bridges at over 140° are Ti–O–Ti at 4.10 to 4.25 Å (173 to 180°), all opposed; Ti–O–Ti at 4.21 Å (167 to 180°), 7% opposed; and Ti–O–Ti at 4.28 Å (173°), all parallel.", "This is the lowest state found from 67 collinear starts. The list's distances and energies, per Ti, are from rougher runs with fewer k-points, on the structure relaxed from parallel spins. With the two compared states relaxed and with the full k-points, this state lies 53 meV per Ti below the state that parallel spins led to. Some spins of a parallel start turned over by themselves, so there is no relaxed parallel state to compare with. The list leaves out further states, from −19.0 up.", "The electrons with a U may settle in several states, and this is the lowest that a search found in this cell.", "The crystal comes out as a metal with its U, which suits insulators: a U favours moments, and an order of charges or orbitals that would open a gap can be missed."]}}